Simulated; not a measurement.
{"formula": "Ti4TaCo", "space_group": "Cmmm", "property": "magnetocrystalline anisotropy and orbital moments", "method": {"name": "r²SCAN with spin–orbit coupling, in the projected form, by second variation, summed by tetrahedra", "program": "dft", "known_error": "On 20 ferromagnetic metals in our tests, given their measured structures and orders, it had the measured easy direction for 16 and the anisotropy constant within a factor of two for 10, but another order can reverse its sign. r²SCAN has no unique form for spins that can tilt. On 60 random magnets with small cells, in the DFT code but with smearing, older PAW data and coarser k-meshes, the spin–orbit part in its multicollinear form, which we trust less, differed from the projected form's by a median of 21%, and had the other sign for 6. In the projected form, second variation came within 10% of self-consistent runs for 56 of the 58 of those that had both."}, "notes": ["With so heavy an element, second variation can be a third off a self-consistent result.", "The anisotropy is for 0 K, and includes the dipolar energy. We haven't tested the orbital moments against measurements.", "An element's sites are numbered as they come in the structure.", "The remaining notes are on the crystal's structure and ground state.", "r²SCAN puts the magnetic metals Cr, Fe and Co too low in energy beside many of their compounds, so one that has been made can seem unstable, most of all where that element is among its competing phases.", "r²SCAN can give a metal moments that are too large, or that the real one lacks, and can choose the wrong order."], "structure": {"cell": {"a": 4.573, "b": 13.939, "c": 3.027}, "sites": [["Ti", "4i", 0, 0.3566, 0], ["Ti", "4j", 0, 0.1801, 0.5], ["Ta", "2a", 0, 0, 0], ["Co", "2c", 0.5, 0, 0.5]], "relaxed_in": "r²SCAN", "starting_structure": "a calculated one from the Alexandria database"}, "values": {"anisotropy_constant_MJ_per_m3": 1.08, "anisotropy_energy_meV_per_magnetic_atom": 0.65, "easy_axis": "b", "hard_axis": "c", "direction_is_clear_of_the_k_point_error": true, "spin_magnetisation_T": 0.16, "orbital_moments_μB": {"spins along b": {"Ti1": -0.007, "Ti2": -0.003, "Ta": -0.04, "Co": 0.084}, "spins along a": {"Ti1": -0.01, "Ti2": -0.008, "Ta": -0.028, "Co": 0.042}}}, "ground_state": {"method": "r²SCAN", "program": "dft", "energy_above_hull_meV_per_atom": 94, "magnetic_order": "ferromagnetic"}, "notes_on_the_results": {"notes": ["Spin–orbit coupling is added to the collinear state by second variation. In r²SCAN the spin moments within atomic spheres are Ti1 −0.14, Ta 0.21, Co 1.48 μB.", "The easiest direction is b. Spins along a cost 0.65 meV per magnetic atom more, and along c, the hardest, 0.69. The barrier between the first two is K = 1.08 MJ/m³, to within about 0.07 from the k-points and how they are summed.", "In meV per magnetic atom, the energy along a less that along b is made of +0.66 from spin–orbit coupling in second variation with smearing, +0.02 from removing the smearing and −0.02 from the dipolar fields between the atoms (without a sample's shape). Half the change in each element's spin–orbit energy is Ti −0.02, Ta +0.54, Co +0.10. That splits what two elements cause together equally between them, and would add up to the first part if second order were exact.", "Orbital moments are means over a site's atoms, projected on orthogonalised (Löwdin) atomic orbitals, in second variation, and positive where parallel to the atom's spin.", "The anisotropy field 2|K|/M would be 17.5 T and the hardness 7.51, but no field, magnetic hardness or energy product is given as a value where μ₀M is under 0.2 T.", "The dipolar part is summed over the spin density of the run without spin–orbit coupling. It leaves out each atom's field on itself, taking an atom to be all the points that lie nearest to it.", "In its projected form, r²SCAN sees the spin density only along the direction that is being tested, so a tilt of the spins away from that direction has no exchange field.", "The finest k-mesh has 3,072 points. The directions' energies are summed on it by tetrahedra, which have no smearing but converge more slowly with the k-mesh. The density, the spin and orbital moments and the elements' shares have a Gaussian smearing of 0.1 eV. The PAW data and the cutoff, of 561 eV, are the defaults of the DFT code."]}, "run_times": {"this_property": ["r²SCAN single point (6 atoms, 384 k-points, spin-polarised): 15 s on 4 vCPUs (Intel Xeon).", "NumPy and SciPy, dipolar sum over the spin density: 2 s on 4 vCPUs (Intel Xeon).", "r²SCAN single point with force-theorem magnetic anisotropy, continued from the converged state (6 atoms, 384 k-points, 3,072-point k-mesh for the non-self-consistent bands, spin-polarised): 2.1 min on 4 vCPUs (Intel Xeon).", "Together these used 9.4 vCPU-minutes."]}}